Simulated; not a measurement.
{"formula": "KBi4F13", "space_group": "I-4", "property": "doping limits", "method": {"name": "r²SCAN supercells of the charged native defects, at one k-point, corrected for their size, and set against HSE06's band edges", "program": "VASP 6.6.1, with our DFT code for the band edges and the permittivity, and pydefect 0.10.1 for the correction", "known_error": "Where two crystals' limits differed by 0.75 eV or more, the one with the lower value had reached the higher measured carrier density in 26 of 26 p-type pairs, mostly against three oxides, and 36 of 47 n-type ones, and in wide gaps the limits can be too hopeful by 0.7 eV or more."}, "notes": ["The limits are from vacancies of K, Bi and F; interstitial K, Bi and F; the antisites F on K, F on Bi, K on F, Bi on F, Bi on K and K on Bi. Of the sites of F, only three were calculated. Net charges are in brackets, with any spin. With its electrons paired, each is taken at its usual charges, or, if it has none, at growing charges of both signs, up to one that is too great for it, and beyond 4 only as far as its ions' full charges lead. Unpaired electrons are tried where one of those states has a level for them. A listed state needn't be the defect's stable one anywhere in the gap, and at a high charge may include carriers that the host traps beside it. The supercell has 72 atoms, and its images lie 11.1 Å apart. There, at one mean-value k-point, away from Γ, VASP relaxed 121 defect structures with PBEsol, and then, with r²SCAN, each defect's best at each charge that it held. A relaxation stops, often at its first step in the second functional, once it is predicted to gain under 4 meV more in the first or 8 meV in the second, and that gain is counted. One that runs out of steps may have up to 50 meV left. The size correction (after Kumagai and Oba) uses a static permittivity of 19 to 31 by axis.", "A limit is the Fermi level at which the first of these native defects costs nothing, and says nothing of whether a dopant dissolves or is shallow. The growth may be as rich in F as the element is at 0 K, and isn't limited by the hot gas.", "The remaining notes are on the crystal's structure and ground state.", "Without spin–orbit coupling, the gap in r²SCAN of a compound of Pb, Bi or Po can be far wider than the real one, as it is in PbTe and Bi₂Te₃.", "With spin–orbit coupling a gap in r²SCAN is usually too narrow, so it needn't be nearer the real one than the gap without."], "structure": {"cell": {"a": 9.131, "c": 6.227}, "sites": [["K", "2a", 0, 0, 0], ["Bi", "8g", 0.0552, 0.2998, 0.5072], ["F", "2c", 0, 0.5, 0.25], ["F", "8g", 0.0636, 0.3579, 0.893], ["F", "8g", 0.0879, 0.8561, 0.6723], ["F", "8g", 0.118, 0.7664, 0.2759]], "relaxed_in": "r²SCAN", "starting_structure": "a guess, made by putting other elements into another crystal's structure, and relaxing or resizing it with learned potentials"}, "values": {"host_band_gap_eV": 6.61, "p_type_limit_above_valence_band_eV": 1.3, "n_type_limit_below_conduction_band_eV": 1.97, "growth_for_these_limits": "the best for each doping"}, "ground_state": {"method": "r²SCAN", "program": "our DFT code", "energy_above_hull_meV_per_atom": 0, "magnetic_order": "none"}, "notes_on_the_results": {"notes": ["Aligned by the mean electrostatic potential, HSE06's valence-band top lies 0.66 eV below r²SCAN's, and its conduction-band bottom 0.25 eV above r²SCAN's, whose gap is 5.69 eV with the supercell's settings. These values leave out spin–orbit coupling, which narrows the ground state's gap by 0.80 eV. The chemical potentials are bounded by the crystal's competing phases, calculated in our DFT code with r²SCAN at 0 K. Any lower form of its own formula is ignored.", "p-type limit: 1.30 eV, counted from the valence-band top into the gap. With the Fermi level there, Bi on K (2+) costs nothing. This is in the growth that favours p-type doping most, with chemical potentials, counted from the elements at 0 K, of −5.51 eV for K, −7.34 eV for Bi and −1.04 eV for F, in equilibrium with solid K₂BiF₇ (structure by analogy) and solid KBiF₆ from the Materials Project. The limit depends on how stable solid K₂BiF₇ really is, for which only a predicted structure was used.", "In that growth, with the Fermi level at the valence-band top, the formation energies, in the order in which the donors would pin it, are −2.61 eV for Bi on K (2+), −4.56 eV for Bi on K (4+), −1.01 eV for the F vacancy (+), −1.80 eV for the F vacancy (2+, spin 1/2), −2.54 eV for Bi on F (4+), −3.16 eV for K on F (5+, spin 1/2), −3.10 eV for interstitial Bi (5+), −2.43 eV for K on F (4+), −1.64 eV for interstitial Bi (3+), −1.23 eV for K on F (3+, spin 1/2), −0.90 eV for F on K (4+), −0.41 eV for K on F (2+), −0.13 eV for F on Bi (4+), 0.93 eV for F on K (2+), 1.68 eV for Bi on F (3+, spin 1/2), 0.78 eV for interstitial K (+), 1.95 eV for F on Bi (2+), 2.71 eV for interstitial Bi (2+, spin 1/2), 1.42 eV for interstitial F (+), 2.15 eV for Bi on K (+, spin 1/2), 2.26 eV for F on K (+, spin 1/2), 4.61 eV for Bi on F (2+), 3.54 eV for F on Bi (+, spin 1/2), 4.73 eV for K on F (+, spin 1/2) and 9.48 eV for Bi on F (+, spin 1/2). Bi on K (2+) has 8 F at 2.37 to 2.52 Å, where K had 8 F at 2.56 to 2.94 Å.", "n-type limit: 1.97 eV, counted from the conduction-band bottom into the gap. With the Fermi level there, K on Bi (2−) costs nothing. This is in the growth that favours n-type doping most, with chemical potentials, counted from the elements at 0 K, of −3.09 eV for K, 0.00 eV for Bi and −3.48 eV for F, in equilibrium with elemental Bi and solid BiF₃ from the Materials Project.", "In that growth, with the Fermi level at the conduction-band bottom, the formation energies, in the order in which the acceptors would pin it, are −3.95 eV for K on Bi (2−), −5.81 eV for the Bi vacancy (3−), −1.93 eV for the K vacancy (−), −6.71 eV for F on Bi (4−), −3.10 eV for F on K (2−), −1.41 eV for interstitial F (−), −4.63 eV for F on K (4−), −3.33 eV for F on K (3−, spin 1/2), −1.14 eV for the F vacancy (2−, spin 1/2), −2.83 eV for Bi on F (5−, spin 1/2), −2.25 eV for Bi on F (4−), −1.54 eV for F on Bi (3−, spin 1/2), −2.53 eV for K on F (5−, spin 1/2), −0.94 eV for Bi on F (3−, spin 1/2), −0.31 eV for the F vacancy (−), −0.09 eV for Bi on F (2−), 1.60 eV for K on F (3−, spin 1/2), 2.45 eV for K on F (2−), 3.84 eV for F on Bi (2−), 2.25 eV for Bi on F (−, spin 1/2), 3.19 eV for F on K (−, spin 1/2) and 3.74 eV for K on F (−, spin 1/2). For a lower form of F on K (4−), a lower form of K on F (2−), K on F (4−), a lower form of K on F (3−, spin 1/2) and a lower form of Bi on F (4−) there is only a rough estimate from PBEsol, by which each would pin the Fermi level later. K on Bi (2−) has 9 F at 2.52 to 2.78 Å, where Bi had 9 F at 2.19 to 2.72 Å, and lies 0.3 Å off the site.", "HSE06 often falls short in a gap this wide. DD-RSH-CAM, a hybrid whose exact exchange follows the crystal's screening in r²SCAN, puts the band edges 8.6 eV apart, by our DFT code and without spin–orbit coupling. With its edges in place of HSE06's, the same defects would give a p-type limit of 2.76 eV and an n-type limit of 2.56 eV. In our tests on four oxides and nitrides, published n-type limits lay within about 0.2 eV of DD-RSH-CAM's, and three p-type ones between the two hybrids'.", "Interstitial Bi (4+), F on K (3+), F on Bi (3+) and Bi on K (3+) are left out, since each doesn't hold that charge here, and takes electrons from the valence band or from distant atoms. Whether a defect holds a charge was tested only in PBEsol or r²SCAN, so a state that is left out might be held with the Fermi level between r²SCAN's band edge and HSE06's. A hole or an electron in a wide orbital that is made of a band's own states is taken to move with that band's edge from r²SCAN to HSE06. The formation energies above include that change, which is 0.66 eV for F on K (−, spin 1/2)."]}, "run_times": {"this_property": ["Our DFT code, HSE06 single point with band energies (18 atoms, 3×3×3 k-mesh, bands at 3 k-points): 64 s on 16 vCPUs (Intel Xeon).", "Our DFT code, r²SCAN single point with band energies (18 atoms, 5×5×5 k-mesh, bands at 4 k-points): 26 s on 4 vCPUs (Intel Xeon).", "Our DFT code, r²SCAN DFPT Γ-point phonons, permittivity and Born charges with their ground state (18 atoms, 32 k-points, further k-points of its own for the field's response): 33 s on 16 vCPUs (AMD EPYC).", "pydefect, finite-size charge corrections, 169 runs: 1 to 4 s each on 4 vCPUs, summing to 7.1 min.", "Our DFT code, r²SCAN DFPT permittivity and Born charges with their ground state (18 atoms, 32 k-points, further k-points of its own for the field's response): 6 s on 16 vCPUs (AMD EPYC).", "Our DFT code, RPA@r²SCAN dielectric matrix at one q-point with its ground state (18 atoms, 3 k-points, 1,083 empty bands, 150 eV screening cutoff): 56 s on 16 vCPUs (Intel Xeon).", "Our DFT code, DD-RSH-CAM single point (18 atoms, 3×3×3 k-mesh): 66 s on 16 vCPUs (Intel Xeon).", "Our DFT code, DD-RSH-CAM's screened stand-in single point with band energies (18 atoms, 3×3×3 k-mesh, bands at 3 k-points): 1.9 min on 16 vCPUs (Intel Xeon).", "Its runs, timed or not, include those on the perfect crystal, and any on an element, but not those behind its hull of competing phases."]}}